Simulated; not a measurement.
{"formula": "BaCuAmO2(BO3)", "space_group": "P4bm", "property": "refractive index and optical absorption", "method": {"name": "r²SCAN by independent particles, moved to HSE06's gap, without excitons, local fields, phonons or spin–orbit coupling", "program": "dft", "known_error": "In our test on PbTe, whose gap spin–orbit coupling nearly closes, this method falsely made it a solar cell of 28% efficiency."}, "notes": ["Spin–orbit coupling, which is left out, splits a partly filled f shell, and may change the gap and this spectrum markedly.", "The onsets share the error of HSE06's gap. We have no test on such magnets, and in our tests on four magnetic dioxides of actinides HSE06 missed the measured gap by 0.3 eV on average.", "The remaining notes are on the crystal's structure and ground state.", "Nearly all the compounds of Am from which the hull is built are copies of like elements' compounds, so a missing competing phase is likelier than usual.", "r²SCAN binds monovalent Cu in oxides too weakly against divalent Cu and the metal, by about 0.1 eV for each Cu atom in our test against measurement. So it makes Cu₂O unstable against CuO and Cu, though the real one is stable.", "A partly filled 5f shell has several states in r²SCAN, and a calculation can end in one that is up to 0.1 eV per atom above the lowest, with another gap and another ranking of the magnetic orders. In our tests against measurement, r²SCAN bound trivalent americium too weakly, by about 0.8 eV for each Am atom, and tetravalent by 0.4. So it can make americium divalent where it really isn't.", "The ground state's moments on americium are the spins alone, without the orbital moments that spin–orbit coupling brings. In trivalent americium, the usual kind, the orbital moment cancels the spin, so americium may really have no moment.", "r²SCAN puts the filled 5f levels of americium too high and the empty ones too low, so the real gap may be much wider than r²SCAN's, as it was by 1.5 to 2 eV in our tests of three dioxides.", "The ground state's two gaps alone don't show whether spin–orbit coupling has inverted the bands.", "With spin–orbit coupling a gap in r²SCAN is usually too narrow, unless the bands are inverted, so it needn't be nearer the real one than the gap without.", "r²SCAN can choose the wrong magnetic order, or give one to a crystal that really has none."], "caution": "Some of these results are doubtful; see the notes after them.", "structure": {"cell": {"a": 5.502, "c": 7.477}, "sites": [["Ba", "2a", 0, 0, 0], ["Cu", "2b", 0.5, 0, 0.2767], ["Am", "2a", 0, 0, 0.4934], ["B", "2b", 0.5, 0, 0.7599], ["O", "2b", 0.5, 0, 0.945], ["O", "4c", 0.1567, 0.6567, 0.6724], ["O", "4c", 0.251, 0.751, 0.2911]], "relaxed_in": "r²SCAN", "starting_structure": "a guess, made by putting other elements into another crystal's structure, with its cell estimated from like compounds, by learned potentials and a fit to DFT's volumes"}, "values": {"refractive_index_at_long_wavelengths": 2.2, "electronic_permittivity": 4.83, "refractive_index_at_589_nm": 2.41, "refractive_index_at_589_nm_by_polarisation": {"across c": 2.59, "along c": 2.01}, "birefringence_at_long_wavelengths": 0.397, "birefringence_at_589_nm": 0.65, "abbe_number": null, "onset_of_direct_absorption_at_1_per_μm_eV": 2.55, "onset_above_band_gap_eV": 0.13, "onset_of_direct_absorption_at_10_per_μm_eV": 2.66, "direct_absorption_at_589_nm_per_μm": 0, "efficiency_of_an_ideal_solar_cell_0.5_μm_thick_by_direct_absorption_percent": 10.9}, "ground_state": {"method": "r²SCAN", "program": "dft", "energy_above_hull_meV_per_atom": 35, "magnetic_order": "antiferromagnetic", "kind_of_order_is_decided_in_this_method": false}, "notes_on_the_results": {"notes": ["Spin–orbit coupling takes much of r²SCAN's gap, so this spectrum, which lacks it, may be far from the real one.", "Every transition is moved up by 2.27 eV, which makes the least direct gap 2.53 eV, as in HSE06. The band gap in HSE06 is 2.41 eV, and without phonons nothing is absorbed between the two.", "The transition across r²SCAN's least direct gap, at M, is forbidden or nearly so: its Kane energy 2|p|²/m is under 0.01 eV. No transition at that point up to 3.0 eV higher has a mean Kane energy of 1 eV.", "Some polarisation reaches 1 per μm at 2.53 eV, and at 2.64 eV all of them do, a spread of 0.10 eV. By axis, it is first reached at 2.54 eV across c and 2.64 eV along c.", "Up to 10 eV, the mean ε₂, smoothed by 0.1 eV, has peaks of 4.5 at 2.8 eV, 6.2 at 3.8 eV and 1.5 at 6.0 eV.", "The mean index rises by 0.5139 from 656 to 486 nm, for an Abbe number of 2.8, which doesn't count, since the crystal absorbs at or near those wavelengths.", "Sunlight (AM1.5G) offers 7.4 mA/cm² above the band gap of 2.41 eV, of which a film 500 nm thick on a mirror, with no reflection at its front, absorbs 5.6 by direct transitions. With only the radiative loss of a perfect absorber with that gap, a film's efficiency would be 10.9%. That is as uncertain as the absorption near the edge.", "The shift exceeds the gap that it corrects, so the strength of the absorption near the edge is uncertain. Where that absorption is strong, the index is uncertain too, even at long wavelengths. In a magnet one shift for all transitions is crude, and those within an ion's own shell, which colour many such crystals, are missing. Its magnetic order, with its orbitals, has less symmetry than the given structure, and so adds to any difference between polarisations. Domains, or warmth, would average that part out. Local fields, which are strong in a molecule or a molecular ion, would lower the index most along its bonds, and can halve the birefringence. With Am, spin–orbit coupling could lower the edge by anything from almost nothing to about 1.2 eV, and no value from this spectrum is corrected for that. If p, d or f levels of Am form a band edge, spin–orbit coupling mixes them, which can brighten a weak or forbidden transition, though not one that parity forbids, and can shrink the spread between polarisations. r²SCAN misplaces the f levels of Am, so the transitions from or to them are unreliable.", "The order of its spins splits polarisations that the given structure makes alike, so the spread of the onsets is unsure, and the birefringence may owe something to that order.", "The remaining notes are on the crystal's structure and ground state.", "The magnetic order is undecided, since the states that were compared may fill their orbitals differently."]}, "run_times": {"this_property": ["HSE06 single point with band energies, 2 runs (18 atoms, 32 k-points, bands at 1 k-point, spin-polarised): 4.0 to 6.4 min each on 16 vCPUs (Intel Xeon).", "PBEsol+U single point, 2 runs (18 atoms, 12 k-points, spin-polarised): 31 to 66 s each on 4 vCPUs (Intel Xeon).", "PBEsol+U search for the lowest filling of the orbitals (18 atoms, 12 k-points, spin-polarised, light settings): 4.5 min on 4 vCPUs (Intel Xeon).", "r²SCAN single point with independent-particle optics, 2 runs (18 atoms, 200 k-points, spin-polarised): 2.1 min (1 k-point for the optics, 55 empty bands) and 59 min (85 empty bands, k·p interpolation between the k-points) on 16 vCPUs (Intel Xeon).", "Together these used 19 vCPU-hours."]}}